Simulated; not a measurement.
{"formula": "GaN", "crystal": "GaN", "space_group": "P6_3mc", "property": "how much a point defect lowers the lattice thermal conductivity", "of": {"defect": "Re on Ga's site", "site": "2b (0.3333, 0.6667, 0)", "charge": 2, "unpaired_electrons": 2, "guest's_distance_from_that_site_in_r²SCAN_Å": 0.06, "masses_amu": {"Re": 186.2, "Ga": 69.7}, "1e20_per_cm3_as_percent_of_the_atoms": 0.11}, "series": ["Defects on Ga's site in GaN, at a charge of +2, as scatterers of heat", "Re on Ga's site in GaN, at each charge, as a scatterer of heat", "Re on Ga's site in different crystals, at a charge of +2, as a scatterer of heat"], "method": {"programs": "VASP 6.6.1 for the forces, phono3py 4.13 for three-phonon scattering and the Boltzmann equation, FourPhonon 1.3 for four-phonon scattering, and our own scripts for the sum over the three lowest branches, isotope scattering (by Tamura's formula), relaxations, force constants and T-matrix", "steps": ["The defect's spin and starting structure were taken from a separate search of ours in VASP, among several structures. By that search's energies in r²SCAN, set against HSE06's band edges, this is its stable charge for Fermi levels from 0.54 to 2.11 eV above the valence-band top, in a gap of 3.21 eV.", "It was relaxed in r²SCAN in supercells of 72 and 192 sites, and from r²SCAN's structure in HSE06 and in PBEsol in 72, each at that method's own lattice constants, in a uniform background charge, with its spin held. Since one k-point can distort a defect in the small supercell, r²SCAN relaxed it there with 3 symmetric ones, and the force that one alone then leaves was taken out of the other two methods' relaxations. Its distances and stretching constants are given for the large supercell in r²SCAN, and for the small one in the other two. ", "In each of those, force constants were calculated for the guest and its first neighbours, and for any far-moved or spin-bearing atoms and their neighbours, by moves of ±0.02 Å, with symmetry used for equivalent atoms. In r²SCAN's small supercell that was done for the nearest 18 atoms, out to about the second neighbours, and every method takes the outer ones' part from there. HSE06 and PBEsol take the change from the small supercell to the large one from r²SCAN. Further out, to about 9 Å, the change in the force constants comes from the defect's strain and the pure crystal's third-order constants.", "Each phonon's rate of scattering is the T-matrix's, which holds to all orders for one defect in an endless crystal (after Mingo and others, 2010). It's averaged over the defect's orientations, multiplied by the concentration, and added to the phonon's other rates. A rate that is given for a frequency is a weighted mean over the phonons within about 12% of it, each scaled to it as the fourth power (or within about 20% and as the square, for the pure crystal's). So near a sharp resonance it can be far from the rate at that very frequency. Mass and bonds interfere, so their separate parts don't add up to the whole. A resonance here is a frequency at which one scattering channel's phase shift rises through an odd multiple of π/2, where that channel scatters as strongly as it can. It may be sharp or very broad, and is counted only if the shift goes on by at least 0.1π before it falls back. The shifts are found with the crystal's spectrum smoothed over about 0.2% of its highest frequency, so a resonance that needs a sharper feature of that spectrum, such as a flat band's edge, isn't counted. In 200 tests on coarser grids of frequencies and wavevectors, 96% gave the same result within 3%. In the others the lowest resonance moved by up to 60%, or was found on only one grid.", "The pure crystal was relaxed in each method, at 0 K and with no thermal expansion. HSE06's was relaxed in r²SCAN with the hybrid's change in the forces and stress added, as found in a supercell of 72 atoms.", "Its harmonic force constants come from moving each atom by ±0.02 Å, in r²SCAN in a supercell of 192 atoms. HSE06's and PBEsol's are those, plus the method's own difference from r²SCAN in 72 atoms. Each supercell has one k-point, away from Γ, and a cutoff of 420 eV. The dipoles' long-range part has VASP's Born charges in PBEsol, and the electronic permittivity in r²SCAN from our DFT code. It's multiplied by 1.05 in HSE06 and 0.91 in PBEsol, as fitted to their distant force constants.", "Its third- and fourth-order constants were fitted to the forces in small, randomly shaken supercells, in r²SCAN and in PBEsol. HSE06 has no fit of its own. It takes r²SCAN's, with the third order multiplied by 0.99, the ratio of the two methods' cubic forces in one shaken supercell.", "The conductivity is the lattice's alone, with three-phonon, four-phonon and natural isotope scattering, and is a mean over directions unless one is named. Relaxation times were summed over a mesh of 10,935 wavevectors, except in the three lowest branches, which our own script summed over 6,000 distinct ones that crowd towards Γ. There the three- and four-phonon rates are interpolated, with the three-phonon ones near Γ calculated on meshes two and four times as fine. For longer waves than were calculated, both are taken to fall as the square of the frequency. What the full solution of the Boltzmann equation adds to the relaxation times' result was taken from a mesh of 2,025 wavevectors, and the tunnelling between branches was added."], "known_error": "This method missed our pass mark against measurements at 300 K. For 11 impurities that give few free carriers, r²SCAN's added thermal resistivity is typically off by a factor of 1.6, either way, where the mark was 1.5. The worst three are off by 2.5 to 3, and the conductivity itself typically by 22%. Of 21 pairs of their samples that differ clearly, 15 are in the right order. A twelfth impurity gave no result. It's much worse for dopants that give free carriers. For five in Si, 3C-SiC and GaN, the measured added resistivity is typically four times r²SCAN's, and can be far more, probably because the carriers' own scattering is left out. So these values aren't those of a crystal with that many free carriers. The change in the force constants is cut off beyond the nearest atoms, in every method alike. Against r²SCAN's own forces for a frozen sound wave, on ten dopants, that put the bonds' part of the scattering off by about 10% in the middle of the acoustic band, and by a typical factor of 1.5 (2.7 at worst) at the lowest frequencies tested, either way. Against published calculations of 12 defects, r²SCAN's added resistivity is within 40% for nine. For three shallow dopants it's about two to four times smaller than theirs, which we haven't explained."}, "results": {"r²SCAN": {"mean_conductivity_at_300_K_without_free_carriers_W_per_m_K": {"pure": 236, "1e17 per cm³": 235, "1e18 per cm³": 228, "1e19 per cm³": 182, "1e20 per cm³": 86.9, "1e21 per cm³": 29.1}, "defects_per_cm3_that_lower_it_by": {"a tenth": 3.2e+18, "half": 4.7e+19}, "with_1e20_defects_per_cm3": {"fall_at_300_K_percent": 63, "added_thermal_resistivity_at_300_K_m_K_per_kW": 7.3, "conductivity_at_300_K_with_part_of_the_scattering_W_per_m_K": {"the change of mass alone": 111, "the change of the bonds alone": 152}, "other_conductivities_W_per_m_K": {"across c, at 300 K": {"pure": 234, "with_defects": 87.1}, "along c, at 300 K": {"pure": 241, "with_defects": 86.6}, "at 200 K": {"pure": 388, "with_defects": 118}, "at 400 K": {"pure": 169, "with_defects": 70.8}, "at 600 K": {"pure": 106, "with_defects": 53.2}, "with boundaries that limit free paths to 20 nm, at 300 K": {"pure": 21.3, "with_defects": 15.2}, "with boundaries that limit free paths to 100 nm, at 300 K": {"pure": 61.5, "with_defects": 29.8}, "with boundaries that limit free paths to 1000 nm, at 300 K": {"pure": 147, "with_defects": 49.6}}, "below_which_half_of_the_heat_is_carried_by_relaxation_times_at_300_K": {"frequency_THz": {"pure": 3.5}, "free_path_nm": {"pure": 350}}, "mean_scattering_rates_of_phonons_at_300_K_per_ns": {"1 THz": {"by_the_defects": 0.19, "by_their_mass_alone": 0.14, "by_their_bonds_alone": 0.039, "in_the_pure_crystal": 1.3}, "1.5 THz": {"by_the_defects": 1.3, "by_their_mass_alone": 0.91, "by_their_bonds_alone": 0.21, "in_the_pure_crystal": 2.2}, "2 THz": {"by_the_defects": 6.6, "by_their_mass_alone": 4.1, "by_their_bonds_alone": 0.69, "in_the_pure_crystal": 3.9}, "3 THz": {"by_the_defects": 150, "by_their_mass_alone": 79, "by_their_bonds_alone": 4.2, "in_the_pure_crystal": 12}, "4 THz": {"by_the_defects": 73, "by_their_mass_alone": 79, "by_their_bonds_alone": 32, "in_the_pure_crystal": 30}, "6 THz": {"by_the_defects": 58, "by_their_mass_alone": 32, "by_their_bonds_alone": 39, "in_the_pure_crystal": 27}}}, "lowest_resonance": {"frequency_THz": 2.9}, "the_guest's_neighbours": [{"to": "3 N", "distance_Å": 1.93, "stretching_constant_eV_per_Å2": 16.0}, {"to": "1 N", "distance_Å": 1.95, "stretching_constant_eV_per_Å2": 14.7}], "Ga's_neighbours_in_the_pure_crystal": [{"to": "4 N", "distance_Å": 1.95, "stretching_constant_eV_per_Å2": 8.2}], "principal_stiffnesses_against_moving_that_atom_alone_eV_per_Å2": {"Re": [26.9, 31.4, 31.4], "Ga in the pure crystal": [18.7, 19.2, 19.2]}}, "HSE06": {"mean_conductivity_at_300_K_without_free_carriers_W_per_m_K": {"pure": 234, "1e17 per cm³": 234, "1e18 per cm³": 226, "1e19 per cm³": 181, "1e20 per cm³": 88.1, "1e21 per cm³": 30.2}, "defects_per_cm3_that_lower_it_by": {"a tenth": 3.2e+18, "half": 4.9e+19}, "with_1e20_defects_per_cm3": {"fall_at_300_K_percent": 62, "added_thermal_resistivity_at_300_K_m_K_per_kW": 7.1, "conductivity_at_300_K_with_part_of_the_scattering_W_per_m_K": {"the change of mass alone": 112, "the change of the bonds alone": 151}, "other_conductivities_W_per_m_K": {"across c, at 300 K": {"pure": 235, "with_defects": 89.0}, "along c, at 300 K": {"pure": 234, "with_defects": 86.3}, "at 200 K": {"pure": 390, "with_defects": 121}, "at 400 K": {"pure": 167, "with_defects": 71.3}, "at 600 K": {"pure": 104, "with_defects": 53.1}, "with boundaries that limit free paths to 20 nm, at 300 K": {"pure": 21.5, "with_defects": 15.2}, "with boundaries that limit free paths to 100 nm, at 300 K": {"pure": 60.9, "with_defects": 29.5}, "with boundaries that limit free paths to 1000 nm, at 300 K": {"pure": 144, "with_defects": 48.8}}, "below_which_half_of_the_heat_is_carried_by_relaxation_times_at_300_K": {"frequency_THz": {"pure": 3.4}, "free_path_nm": {"pure": 370}}, "mean_scattering_rates_of_phonons_at_300_K_per_ns": {"1 THz": {"by_the_defects": 0.19, "by_their_mass_alone": 0.14, "by_their_bonds_alone": 0.042, "in_the_pure_crystal": 1.2}, "1.5 THz": {"by_the_defects": 1.3, "by_their_mass_alone": 0.86, "by_their_bonds_alone": 0.22, "in_the_pure_crystal": 2.1}, "2 THz": {"by_the_defects": 6.8, "by_their_mass_alone": 3.8, "by_their_bonds_alone": 0.74, "in_the_pure_crystal": 3.9}, "3 THz": {"by_the_defects": 160, "by_their_mass_alone": 72, "by_their_bonds_alone": 4.6, "in_the_pure_crystal": 12}, "4 THz": {"by_the_defects": 77, "by_their_mass_alone": 89, "by_their_bonds_alone": 36, "in_the_pure_crystal": 30}, "6 THz": {"by_the_defects": 62, "by_their_mass_alone": 34, "by_their_bonds_alone": 43, "in_the_pure_crystal": 29}}}, "lowest_resonance": {"frequency_THz": 2.9}, "the_guest's_neighbours": [{"to": "3 N", "distance_Å": 1.92, "stretching_constant_eV_per_Å2": 16.5}, {"to": "1 N", "distance_Å": 1.94, "stretching_constant_eV_per_Å2": 15.1}], "Ga's_neighbours_in_the_pure_crystal": [{"to": "3 N", "distance_Å": 1.94, "stretching_constant_eV_per_Å2": 8.1}, {"to": "1 N", "distance_Å": 1.95, "stretching_constant_eV_per_Å2": 7.6}], "principal_stiffnesses_against_moving_that_atom_alone_eV_per_Å2": {"Re": [27.5, 32.5, 32.5], "Ga in the pure crystal": [18.4, 19.4, 19.4]}}, "PBEsol": {"mean_conductivity_at_300_K_without_free_carriers_W_per_m_K": {"pure": 221, "1e17 per cm³": 220, "1e18 per cm³": 212, "1e19 per cm³": 169, "1e20 per cm³": 80.9, "1e21 per cm³": 27.4}, "defects_per_cm3_that_lower_it_by": {"a tenth": 3e+18, "half": 4.6e+19}, "with_1e20_defects_per_cm3": {"fall_at_300_K_percent": 63, "added_thermal_resistivity_at_300_K_m_K_per_kW": 7.8, "conductivity_at_300_K_with_part_of_the_scattering_W_per_m_K": {"the change of mass alone": 106, "the change of the bonds alone": 137}, "other_conductivities_W_per_m_K": {"across c, at 300 K": {"pure": 220, "with_defects": 81.4}, "along c, at 300 K": {"pure": 223, "with_defects": 79.9}, "at 200 K": {"pure": 367, "with_defects": 111}, "at 400 K": {"pure": 157, "with_defects": 65.7}, "at 600 K": {"pure": 97.0, "with_defects": 49.0}, "with boundaries that limit free paths to 20 nm, at 300 K": {"pure": 20.6, "with_defects": 14.5}, "with boundaries that limit free paths to 100 nm, at 300 K": {"pure": 58.6, "with_defects": 28.1}, "with boundaries that limit free paths to 1000 nm, at 300 K": {"pure": 138, "with_defects": 46.0}}, "below_which_half_of_the_heat_is_carried_by_relaxation_times_at_300_K": {"frequency_THz": {"pure": 3.4}, "free_path_nm": {"pure": 350}}, "mean_scattering_rates_of_phonons_at_300_K_per_ns": {"1 THz": {"by_the_defects": 0.23, "by_their_mass_alone": 0.16, "by_their_bonds_alone": 0.055, "in_the_pure_crystal": 1.3}, "1.5 THz": {"by_the_defects": 1.6, "by_their_mass_alone": 1.0, "by_their_bonds_alone": 0.29, "in_the_pure_crystal": 2.4}, "2 THz": {"by_the_defects": 10, "by_their_mass_alone": 4.6, "by_their_bonds_alone": 1.0, "in_the_pure_crystal": 4.1}, "3 THz": {"by_the_defects": 160, "by_their_mass_alone": 95, "by_their_bonds_alone": 7.5, "in_the_pure_crystal": 13}, "4 THz": {"by_the_defects": 61, "by_their_mass_alone": 63, "by_their_bonds_alone": 47, "in_the_pure_crystal": 33}, "6 THz": {"by_the_defects": 62, "by_their_mass_alone": 31, "by_their_bonds_alone": 42, "in_the_pure_crystal": 29}}}, "lowest_resonance": {"frequency_THz": 2.7}, "the_guest's_neighbours": [{"to": "3 N", "distance_Å": 1.92, "stretching_constant_eV_per_Å2": 16.3}, {"to": "1 N", "distance_Å": 1.95, "stretching_constant_eV_per_Å2": 15.1}], "Ga's_neighbours_in_the_pure_crystal": [{"to": "4 N", "distance_Å": 1.95, "stretching_constant_eV_per_Å2": 7.9}], "principal_stiffnesses_against_moving_that_atom_alone_eV_per_Å2": {"Re": [26.2, 30.8, 30.8], "Ga in the pure crystal": [17.7, 18.4, 18.4]}}}, "agreement": "At 300 K, 1e20 of these defects per cm³ lower the mean conductivity by 63% in r²SCAN, 62% in HSE06 and 63% in PBEsol. So the methods agree closely on the added resistivity, whose largest value is 1.10 times the smallest. Beside that of the Ga that it replaces, the guest's mean stiffness is 57% higher in r²SCAN, 62% higher in HSE06 and 61% higher in PBEsol. In every method the change of mass alone scatters more than that of the bonds. The lowest resonance is at 2.9 THz in r²SCAN, 2.9 THz in HSE06 and 2.7 THz in PBEsol.", "structure": {"host": {"cell_in_Å": {"r²SCAN": {"a": 3.189, "c": 5.193}, "HSE06": {"a": 3.184, "c": 5.18}, "PBEsol": {"a": 3.181, "c": 5.182}}, "sites_in_r²SCAN": [["Ga", "2b", 0.3333, 0.6667, 0.0], ["N", "2b", 0.3333, 0.6667, 0.3768]], "starting_structure": "a calculated one from the Materials Project"}, "the_guest's_place_in_r²SCAN_as_fractions_of_the_cell": [0.332, 0.666, 0.989], "nearby_atoms_in_r²SCAN_in_Å_from_the_guest_with_x_along_a_and_y_in_the_plane_of_a_and_b": [["Re", 0.0, 0.0, 0.0], ["N", 1.6, -0.91, -0.58], ["N", 0.01, 1.84, -0.58], ["N", -1.59, -0.92, -0.58], ["N", 0.0, 0.0, 1.95], ["N", 0.0, 0.0, -3.16], ["Ga", 1.62, -0.93, -2.62], ["Ga", 0.0, 1.87, -2.62], ["Ga", -1.62, -0.93, -2.62], ["Ga", -3.25, 0.03, 0.08], ["Ga", -1.6, -2.83, 0.08], ["Ga", -1.65, 2.81, 0.08], ["Ga", 1.61, -2.83, 0.08], ["Ga", 3.26, 0.03, 0.08], ["Ga", 1.65, 2.81, 0.08], ["Ga", 1.64, -0.95, 2.68], ["Ga", 0.0, 1.89, 2.68], ["Ga", -1.64, -0.95, 2.68]]}, "notes": {"on all the methods": ["These values are for this defect alone, spread at random, with no clusters or precipitates. The higher concentrations may be far more than the crystal can dissolve.", "A charged defect comes with free carriers or with other defects that balance its charge, and their own scattering is left out, as is any heat that carriers conduct. For a shallow dopant, the free carriers can scatter more than the dopant does.", "The charge's pull on the ions is included only within the supercell. In 16 tests in r²SCAN, carrying it on to 11 Å by Coulomb's law typically raised the added resistivity by about 10% (from −4 to +21%), so it's probably a little low here, unless other charges screen that pull. The rates at the lowest frequencies typically rose by half, and at most nearly threefold, while some others fell. In 56 more tests it moved the lowest resonance by over 10% in about a tenth, and at most by a factor of two.", "Scattering by the defect's spin, or by its hopping between equivalent distortions, is left out.", "Spin–orbit coupling is left out.", "In r²SCAN, the added resistivity at 1e20 per cm³ changes by 1.8% without the finest mesh of wavevectors, by relaxation times, and by 3% if the second neighbours' own force constants come from the strain alone.", "In the small supercell, one k-point leaves a force of up to 0.13 eV/Å in r²SCAN on the structure that was relaxed with several. So the defect feels its periodic images strongly there, and the other methods' differences from r²SCAN are less sure.", "The pure crystal's own force constants and scattering rates were calculated once beforehand, in 599 core-hours, which the runs below leave out.", "VASP prints its BRMIX warning once in a charged cell's first, rough run, since that starts from neutral atoms' density. That one is harmless."]}, "run_times": ["r²SCAN relaxation in VASP, 4 runs (72 to 192 atoms): 500 to 7,470 s each on 32 vCPUs (AMD EPYC).", "r²SCAN relaxation in VASP (72 atoms): 261 s on 16 vCPUs (AMD EPYC).", "r²SCAN force constants in VASP, 7 runs (72 atoms): 1,015 to 1,714 s each on 16 vCPUs (AMD EPYC).", "the change in the force constants, and the supercell's stability, 4 runs: 1 to 2 s each on 4 vCPUs (AMD EPYC, Intel Xeon).", "r²SCAN force constants in VASP, 3 runs (192 atoms): 4,819 to 10,972 s each on 32 vCPUs (AMD EPYC, Intel Xeon).", "the T-matrix, and the Boltzmann equation in phono3py, 3 runs: 220 to 279 s each on 16 vCPUs (AMD EPYC, Intel Xeon).", "the scattering's phase shifts, for any resonances, 3 runs: 82 to 85 s each on 16 vCPUs (AMD EPYC).", "HSE06 relaxation in VASP (72 atoms): 2,330 s on 32 vCPUs (AMD EPYC).", "HSE06 single point, with the orbitals' phases, in VASP (72 atoms): 771 s on 32 vCPUs (AMD EPYC).", "HSE06 force constants in VASP, 3 runs (72 atoms): 19,583 to 26,427 s each on 32 vCPUs (Intel Xeon).", "PBEsol relaxation in VASP (72 atoms): 356 s on 16 vCPUs (Intel Xeon).", "PBEsol force constants in VASP (72 atoms): 1,723 s on 16 vCPUs (Intel Xeon)."]}